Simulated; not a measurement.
{"title": "A matched pair for the selective deposition of Ru: Ru(tmm)(CO)₃, with Hhfac as the inhibitor, on Ru(0001) and on SiO₂", "precursor": "Ru(tmm)(CO)₃ [tricarbonyl(trimethylenemethane)ruthenium]", "inhibitor": "Hhfac [hexafluoroacetylacetone (enol)]", "co-reactant": "H₂ [hydrogen]", "series": ["Selective deposition: Ru(tmm)(CO)₃ [tricarbonyl(trimethylenemethane)ruthenium], after each inhibitor, on two surfaces. The first is bare Ru(0001), and the second is amorphous SiO₂ with 4.1 OH per nm²"], "method": "Plane-wave PAW DFT, on periodic slabs. Learned potentials quenched any glass and proposed the poses and paths, and r²SCAN+rVV10 refined the lowest, so it gives the structures, bond lengths and charges. The other functionals' energies are single points on those structures, with hybrids only where the slab has a gap. A lower pose or path may exist, and only a few sorts of first reaction were searched. On a layer those were up to three sorts at what is left of the surface, and one attack on the inhibitor.", "known_errors": "Such calculations failed our test of whether they predict a measured selectivity. A kinetic rule, which we fixed beforehand, turned their energies into a call of growth on one surface, on the other, or with no selectivity. It was right for 22 of 50 published cases (44%), where always saying “no selectivity” is right for 25. Of the 25 selective cases it got 6 and had 3 backwards, and it called 9 of the other 25 selective. Where all the functionals agreed it was right for 19 of 38. On 24 further cases it got 11, as does that same guess. This tests the slabs, the energies and that rule together, and says nothing of any one energy's accuracy. The simpler comparisons of rates that are given here weren't tested themselves, and neither they nor the methods' agreement should be read as a forecast of whether or where a film grows. Each surface is one small, ideal patch, which is taken to stay as it is. A rate is that of the most reactive site that was found, however scarce, so a face with few such sites can seem as reactive as one with many. Steps, grain boundaries, dirt, later reactions, the precursor's decomposition in the gas and the growth of nuclei are left out, so a ratio of first steps' rates isn't a film's selectivity. This method's transition states missed our check against measurements: r²SCAN+rVV10 put 18 of 19, mostly of small molecules on silicon and metals, lower against the gas than experiments do, and was off by 0.38 eV on average (76% of their mean size, or 3.7 decades in a rate at 250 °C), and rev-vdW-DF2 by 0.30 eV (59%). A second check judged r²SCAN+rVV10's mean errors by pass marks that we fixed beforehand. Its measurements are mostly of small molecules, and its desorptions mostly of weakly bound ones, near 200 K. The 55 free-energy barriers to desorption from metals were 22% off, mostly too high, which passes, but is no better than guessing one value for all (rev-vdW-DF2 was 30% off, mostly too low, and misses). Without Au and Ag r²SCAN+rVV10's error is 32%, which would miss. The 31 on bare oxides and graphite were 18% off, which passes (rev-vdW-DF2 was 29% off, and misses). The 20 prefactors of desorption were 1.5 decades off, mostly too high, which only just passes, but is no better than guessing one value for all. The 16 free-energy barriers to a first reaction on metals were 26% off, mostly too low, which misses (rev-vdW-DF2 was 26% off, mostly too low, and misses). The 14 free-energy barriers to a layer's decomposition on metals were 51% off, mostly too high, which misses, and is no better than guessing one value for all (rev-vdW-DF2 was 50% off, and misses). The worst was four times too high, in a perfect layer that left its fragments no free site, and 3 more layers gave no value. The 10 chances that a precursor reacts at a collision were 4.2 decades off, too high in 8, which misses, and is no better than guessing one value for all (rev-vdW-DF2 was 4.0 decades off, too high in 8, and misses). About half of those references are our estimates from the dose that saturates a face, whereas the calculation is for its best site. The 12 chances that H₂ or CH₄ reacts at a collision with a metal were 1.6 decades off, too high in 12, which passes (rev-vdW-DF2 was 1.0 decades off, too high in 10, and passes). The 43 full layers' densities were 27% off, which misses. On metals the outcome was right for 42 of 43 molecules that react on heating, and 18 of 27 that leave whole, which misses. Another 5 of its slowest cases hadn't ended. No rate was checked for a precursor of Mo, Ru or Hf, on a native oxide, or for any precursor on a layer. The SiO₂ slab isn't in its lowest form. The values here count from the slab as it was prepared, unless they say otherwise.", "definitions": "Energies are electronic ones, in eV, with no zero-point term. A binding energy, a top and a reaction energy count from the surface and the molecule apart, and are negative where they lie lower. A reaction's top is its highest saddle, or what stands in for one, and its products may lie higher still. Its barrier is that top above the whole molecule's bound state, as it's given. No barrier was searched between that state and the gas or a path's start, so the desorption barrier is taken as the binding's size. A reaction's values are those of the site where its path was followed, and its product may lie lower at another. A table of the fastest reaction's rates takes each method's own fastest at each temperature. But on a layer each reaction's way in from the gas was followed too, and gives the top where it's the harder step. A layer's loss counts from the intact layer, with any co-reactant apart. It's that of one of the better-held molecules, so a weaker one may go sooner, and the last ones later. A method that has no value for it is given r²SCAN+rVV10's in the fates. Those and the uptakes are a freshly dosed layer's, before any co-reactant. A star marks what is bound to the surface, and ·H a molecule or ligand that has taken up a hydrogen.", "rates": {"about": "Rates are by transition-state theory, from each named method's energies on r²SCAN+rVV10's structures, with a value for each temperature. The spread is the range of the methods' logarithms. rev-vdW-DF2 and optB88-vdW are close kin, so their agreement shows little. Gases are ideal, with their translation, rigid rotation, symmetry number and spin. Calculated vibrations are r²SCAN+rVV10's harmonic ones, of the whole molecule and of the surface's light atoms that it engages. A small imaginary one counts as real, and any under 50 cm⁻¹ is raised to that. Estimated vibrations come from a rule of ours, which turns a gas's rigid motions into soft vibrations and is fitted to calculated ones, so their prefactors are only typical ones. On 919 calculated states, most of them outside that fit, it misses the free energy's thermal part by 12% on average (about 13-fold in a rate at 280 °C), and by far more with bulky ligands, so it's shifted to match a like calculated state where there is one. For a bulky precursor that is bonded or reacting on an insulator's layer, that shift instead comes from fits of ours to how tightly its structure is held, made on about 4,000 calculated states. With each face left out in turn, they miss those states' thermal part by 5% on average (about threefold in a rate at 250 °C). They're less sure in the most crowded states, and at a top that is no saddle. On a conductor's layer the same fits are used, and are less sure, since they were made on insulators. They're corrected there by half of their mean miss on the clean face, for that precursor or else for others. Every site is taken to cover 0.2 nm², to match the calculated one, to ignore its neighbours and to trap each molecule that strikes it while it's empty. Desorption follows from that by detailed balance. “At once” marks a constant over kT/h, about 10¹³ s⁻¹, where this theory fails and no spread is given. A reaction's rate is how fast an unreacted site is converted for good, if that were its only reaction. A product can fall back until its by-product leaves, or until a further step uses it up, which is assumed to take a second. Only the time that a site spends unreacted is counted, unless a reaction's note says otherwise, so a rate can exceed that step's. A layer's group that leaves as a molecule counts as lost only once it's in the gas. An H atom that splits off an arriving molecule on a metal is assumed not to return. The rate includes the wait for a molecule, so it can't exceed the collisions, and methods that all reach that limit may still differ on the barrier. Tunnelling, other conformers and a weakly bound molecule's free gliding are left out, so the spread isn't the whole error. These are single steps on an ideal face, and not rates of growth.", "celsius": [150, 250, 350], "pressures_Pa": {"precursor": 10, "inhibitor": 100, "co-reactant": 100}}, "surfaces": {"Ru(0001)": {"is": "bare Ru(0001)", "work_function_eV": {"r²SCAN+rVV10": 5.15}}, "SiO₂": {"is": "amorphous SiO₂ with 4.1 OH per nm²", "note": "This is one patch of 1.5 nm² of one glass, whose sites differ from each other and from other patches'. It has strained small rings, and hollows about 5 Å deep.", "its_form_here": "These are the values of another form of the surface, 0.02 eV below the prepared one in r²SCAN+rVV10, to which it relaxed once a molecule was taken off.", "slab's_band_edges_from_the_vacuum_eV": {"r²SCAN+rVV10": {"highest_filled": -7.92, "lowest_empty": -1.73}, "HSE06-D3(BJ)": {"highest_filled": -8.86, "lowest_empty": -1.55}}}}, "precursor_on_the_clean_surfaces": {"Ru(0001)": {"cell": "1.01 nm², 64 atoms before the gas, 3×3 k-points and 540 eV", "doubts": ["Some of these results are doubtful; see the notes after them."], "whole_molecule": {"held_by": "10 bonds between its C and the face's Ru, 3 bonds between its Ru and the face's Ru and 1 bond between its O and the face's Ru", "shortest_distances_Å": {"its C to the face's Ru": 2.0, "its Ru to the face's Ru": 2.66, "its O to the face's Ru": 2.19}, "its_most_stretched_bond": "Ru–C, by 61%", "bader_charge_of_the_bound_molecule_e": -1.39, "binding_energy_eV": {"r²SCAN+rVV10": -4.17, "rev-vdW-DF2": -3.54, "optB88-vdW": -3.2, "spread": "0.97 eV (23%)"}, "vibrations": "calculated", "desorption": {"log10_prefactor_per_second_at_250_C": 18.9, "log10_rate_constant_per_second": {"r²SCAN+rVV10": [-32.3, -22.5, -15.8], "rev-vdW-DF2": [-24.7, -16.3, -10.7], "optB88-vdW": [-20.7, -13.1, -8.0], "spread": [11.6, 9.4, 7.8]}}}, "fastest_reaction_by_r²SCAN+rVV10_at_250_C": {"equation": "Ru(tmm)(CO)₃ → C₇H₅O₃Ru* + H*, by C–H scission", "doubts": ["Its top is the highest structure on the lowest way through all that DFT's search calculated, and may be no true saddle.", "Some of these results are doubtful; see the notes after them."], "sort": "scission of one of its C–H bonds", "lengths_at_its_top_Å": {"C–H, parting": 1.57}, "bader_charge_of_the_gas's_atoms_at_its_end_e": -1.74, "reaction_energy_eV": {"r²SCAN+rVV10": -4.55, "rev-vdW-DF2": -3.88, "optB88-vdW": -3.49, "spread": "1.06 eV (23%)"}, "vibrations": "calculated", "log10_prefactor_per_second_at_250_C": 13.1, "notes_on_the_results": {"doubts": ["An approximate top stands in for its transition state, so its rate is rough."]}}, "other_reactions": [{"equation": "Ru(tmm)(CO)₃ → Ru(tmm)(CO)₂* + CO*", "doubts": ["Some of these results are doubtful; see the notes after them."], "r²SCAN+rVV10": {"reaction_energy_eV": -4.26}, "notes_on_the_results": {"doubts": ["At 250 °C its product mostly falls back.", "Its top has no imaginary vibration among the atoms that were moved, so it's very flat, or needs more of the face to move.", "Its reaction energy is that of a lower form of the product, to which no way was calculated."]}}], "notes_on_the_results": {"doubts": ["The bound molecule has a bond far longer than in the gas (Ru–C, by 61%), so it's only loosely called whole. Its binding, and the barriers that count from it, are those of a molecule that has already opened or partly come apart."]}}, "SiO₂": {"cell": "1.45 nm², 101 atoms before the gas, 1×1 k-points and 540 eV", "whole_molecule": {"held_by": "1 hydrogen bond between its O and the face's H", "shortest_distances_Å": {"its O to the face's H": 2.04}, "bader_charge_of_the_bound_molecule_e": 0.04, "binding_energy_eV": {"r²SCAN+rVV10": -0.86, "rev-vdW-DF2": -0.73, "optB88-vdW": -1.06, "HSE06-D3(BJ)": -0.93, "ωB97M-V": -0.89, "spread": "0.33 eV (38%)"}, "vibrations": "calculated", "desorption": {"log10_prefactor_per_second_at_250_C": 17.6, "log10_rate_constant_per_second": {"r²SCAN+rVV10": [8.8, 10.5, 11.6], "rev-vdW-DF2": [10.3, 11.7, 12.7], "optB88-vdW": [6.3, 8.5, 9.9], "HSE06-D3(BJ)": [7.9, 9.8, 11.0], "ωB97M-V": [8.4, 10.2, 11.4], "spread": [4.0, 3.2, 2.8]}}}, "fastest_reaction_by_r²SCAN+rVV10_at_250_C": {"equation": "O–H* + Ru(tmm)(CO)₃ → O–Ru(CO)₃(tmm·H)*", "doubts": ["Some of these results are doubtful; see the notes after them."], "sort": "addition of the face's O–H to its tmm ligand and its Ru", "lengths_at_its_top_Å": {"O–H, parting": 1.51, "H–C, forming": 1.3, "Ru–O, forming": 3.41}, "bader_charge_of_the_gas's_atoms_at_its_end_e": 0.73, "reaction_energy_eV": {"r²SCAN+rVV10": -1.23, "rev-vdW-DF2": -1.05, "optB88-vdW": -1.39, "HSE06-D3(BJ)": -1.19, "ωB97M-V": -1.33, "spread": "0.34 eV (28%)"}, "vibrations": "calculated", "log10_prefactor_per_second_at_250_C": 12.0, "notes_on_the_results": {"doubts": ["By r²SCAN+rVV10 at 250 °C its product mostly falls back, so its rate rests on the assumed further step, and would be higher if that is quicker.", "Its reaction energy is that of a lower form of the product, to which no way was calculated."]}}, "other_reactions": [{"equation": "Ru(tmm)(CO)₃ → Ru(tmm)(CO)₂* + CO", "doubts": ["Some of these results are doubtful; see the notes after them."], "r²SCAN+rVV10": {"reaction_energy_with_the_by_product_in_the_gas_eV": 0.93}, "notes_on_the_results": {"doubts": ["Its saddle is very loose, or another motion's."]}}]}}, "inhibitor_on_the_clean_surfaces": {"Ru(0001)": {"cell": "1.01 nm², 64 atoms before the gas, 3×3 k-points and 570 eV", "whole_molecule": {"held_by": "3 bonds between its C and the face's Ru and 2 bonds between its O and the face's Ru", "shortest_distances_Å": {"its C to the face's Ru": 2.11, "its O to the face's Ru": 2.04}, "its_most_stretched_bond": "O–C, by 12%", "bader_charge_of_the_bound_molecule_e": -1.09, "binding_energy_eV": {"r²SCAN+rVV10": -2.82, "rev-vdW-DF2": -2.21, "optB88-vdW": -2.22, "spread": "0.61 eV (22%)"}, "vibrations": "calculated", "desorption": {"log10_prefactor_per_second_at_250_C": 19.9, "log10_rate_constant_per_second": {"r²SCAN+rVV10": [-13.5, -7.1, -2.8], "rev-vdW-DF2": [-6.2, -1.2, 2.1], "optB88-vdW": [-6.4, -1.3, 2.1], "spread": [7.3, 5.9, 4.9]}}}, "fastest_reaction_by_r²SCAN+rVV10_at_250_C": {"equation": "Hhfac → C₅HF₆O₂* + H*, by C–H scission", "doubts": ["Some of these results are doubtful; see the notes after them."], "sort": "scission of one of its C–H bonds", "lengths_at_its_top_Å": {"C–H, parting": 1.63}, "bader_charge_of_the_gas's_atoms_at_its_end_e": -1.52, "vibrations": "calculated", "log10_prefactor_per_second_at_250_C": 13.9, "notes_on_the_results": {"doubts": ["By r²SCAN+rVV10 at 250 °C its H could return within a second, so its rate holds only if that H is carried off."]}}, "other_reactions": [{"equation": "Hhfac → hfac* + H*, by O–H scission", "doubts": ["Some of these results are doubtful; see the notes after them."], "notes_on_the_results": {"doubts": ["Its reaction energy is that of a lower form of the product, to which no way was calculated."]}}]}, "SiO₂": {"cell": "1.45 nm², 101 atoms before the gas, 1×1 k-points and 570 eV", "whole_molecule": {"held_by": "1 hydrogen bond between its O and the face's H", "shortest_distances_Å": {"its O to the face's H": 1.84}, "bader_charge_of_the_bound_molecule_e": 0.0, "binding_energy_eV": {"r²SCAN+rVV10": -0.92, "rev-vdW-DF2": -0.8, "optB88-vdW": -1.08, "HSE06-D3(BJ)": -0.84, "ωB97M-V": -0.91, "spread": "0.28 eV (30%)"}, "vibrations": "calculated", "desorption": {"log10_prefactor_per_second_at_250_C": 18.2, "log10_rate_constant_per_second": {"r²SCAN+rVV10": [8.7, 10.5, 11.8], "rev-vdW-DF2": [10.1, 11.7, 12.7], "optB88-vdW": [6.8, 9.0, 10.5], "HSE06-D3(BJ)": [9.7, 11.3, 12.4], "ωB97M-V": [8.8, 10.6, 11.8], "spread": [3.3, 2.7, 2.2]}}}, "fastest_reaction_by_r²SCAN+rVV10_at_250_C": {"equation": "OH* + Hhfac → hfac* + H₂O", "sort": "condensation of its O–H with the face's O–H group", "lengths_at_its_top_Å": {"O–H, parting": 1.34, "Si–O, parting": 1.76, "H–O, forming": 1.1, "Si–O, forming": 2.14}, "reaction_energy_with_the_by_product_in_the_gas_eV": {"r²SCAN+rVV10": 0.0, "rev-vdW-DF2": 0.1, "optB88-vdW": -0.19, "HSE06-D3(BJ)": 0.01, "ωB97M-V": -0.12, "spread": "0.29 eV"}, "desorption_barrier_of_the_by_product_eV": {"r²SCAN+rVV10": 0.39, "rev-vdW-DF2": 0.31, "optB88-vdW": 0.36, "HSE06-D3(BJ)": 0.31, "ωB97M-V": 0.35, "spread": "0.08 eV (21%)"}, "vibrations": "calculated", "log10_prefactor_per_second_at_250_C": 10.7}, "other_reactions": [{"equation": "Hhfac → hfac* + H*, by O–H scission, opening one of the face's Si–O bonds", "notes_on_the_results": {"doubts": ["At 250 °C its product mostly falls back."]}}]}}, "inhibitor_layers": {"Ru(0001)": {"form": "a layer of C₅HO₂F₆ from Hhfac, held by C–Ru and O–Ru bonds (Hhfac → C₅HO₂F₆* + ½ H₂)", "molecules_in_the_cell": 4, "molecules_per_nm2": 2.5, "height_Å": 4.5, "bonds_to_the_face": {"O–Ru": {"for_each_molecule": 3.2, "mean_Å": 2.15}, "C–Ru": {"for_each_molecule": 2.2, "mean_Å": 2.24}}, "share_of_the_face_hidden_from_above": 0.97, "widest_opening_from_above_Å": 0.8, "widest_opening_with_one_missing_Å": 3.4, "energy_of_adding_the_first_eV": {"r²SCAN+rVV10": -2.53, "rev-vdW-DF2": -2.0, "optB88-vdW": -2.07, "spread": "0.53 eV (21%)"}}, "SiO₂": {"form": "a layer of C₅HO₂F₆ from Hhfac, held by O–Si bonds, in place of some of the face's OH (Hhfac + OH* → C₅HO₂F₆* + H₂O)", "molecules_in_the_cell": 4, "molecules_per_nm2": 2.8, "height_Å": 4.3, "bonds_to_the_face": {"O–Si": {"for_each_molecule": 1.0, "mean_Å": 1.66}}, "hydrogen_bonds": {"the face's O–H to its O": {"for_each_molecule": 0.5, "mean_Å": 1.79}}, "share_of_the_face_hidden_from_above": 0.89, "widest_opening_from_above_Å": 2.5, "widest_opening_with_one_missing_Å": 3.8, "face's_protons_left_in_the_cell": {"O–H": 2}, "energy_of_adding_the_first_eV": {"r²SCAN+rVV10": 0.0, "rev-vdW-DF2": 0.1, "optB88-vdW": -0.19, "HSE06-D3(BJ)": 0.01, "ωB97M-V": -0.12, "spread": "0.29 eV"}, "notes_on_the_results": {"doubts": ["By r²SCAN+rVV10 this form wouldn't be taken up in 100 s at 100 Pa and then stay for a second, between 100 and 300 °C, so the layer may not form.", "At 200 °C, with the inhibitor at 100 Pa and what it gives off at 0.1 Pa, this layer's free energy is about 0.9 eV a cell above that of a layer of 1 molecule, by r²SCAN+rVV10 and a lone molecule's thermal terms. So it would fill only with more of the inhibitor, or less of that gas."]}}}, "precursor_on_a_full_layer": {"Ru(0001)": {"cell": "1.57 nm², with 156 atoms in the slab and its layer, 2×2 k-points and a cutoff of 570 eV", "not_searched": ["The products of scission of its Ru–CO bond didn't keep their bonds as DFT relaxed them."], "whole_molecule": {"held_by": "no bond or hydrogen bond, going by distances", "shortest_distances_Å": {"its H to an inhibitor's F": 2.38}, "height_of_its_Ru_above_the_undisturbed_layer's_highest_heavy_atom_Å": 1.9, "bader_charge_of_the_bound_molecule_e": 0.02, "binding_energy_eV": {"r²SCAN+rVV10": -0.49, "rev-vdW-DF2": -0.36, "optB88-vdW": -0.58, "spread": "0.22 eV (45%)"}, "vibrations": "estimated", "desorption": {"log10_rate_constant_per_second": {"r²SCAN+rVV10": ["at once", "at once", "at once"], "rev-vdW-DF2": ["at once", "at once", "at once"], "optB88-vdW": [11.9, 13.0, "at once"]}}}, "fastest_reaction_by_r²SCAN+rVV10_at_250_C": {"equation": "Ru(tmm)(CO)₃ → C₇H₅O₃Ru* + H*, by C–H scission", "doubts": ["Some of these results are doubtful; see the notes after them."], "sort": "scission of one of its C–H bonds", "lengths_at_its_top_Å": {"C–H, parting": 1.61}, "reaction_energy_eV": {"r²SCAN+rVV10": 0.43, "rev-vdW-DF2": 0.65, "optB88-vdW": 0.49, "spread": "0.22 eV (51%)"}, "vibrations": "estimated", "log10_prefactor_per_second_at_250_C": 11.7, "notes_on_the_results": {"doubts": ["By r²SCAN+rVV10 at 250 °C its H could return within a second, so its rate holds only if that H is carried off.", "The search moved inhibitors by up to 3.2 Å across the face, and the energies include that. No barrier to those moves was calculated, so the layer may block more than this shows."]}}}, "SiO₂": "It wasn't calculated, since this layer isn't shown to stay at any of these temperatures, by any of the methods."}, "precursor_on_a_layer_with_one_molecule_missing": {"SiO₂": "It wasn't calculated, since this layer isn't shown to stay at any of these temperatures, by any of the methods."}, "run_times": {"about": "Measured hours of all the calculations that this pair draws on, most of which other records share. A card is a GPU.", "programs": ["dft", "dft", "PET-MAD-S 1.6.0", "dft-python", "simple-dftd3 1.7"], "r²SCAN+rVV10": {"core_hours": 1830.42}, "rev-vdW-DF2": {"core_hours": 289.13}, "optB88-vdW": {"core_hours": 265.36}, "HSE06-D3(BJ)": {"core_hours": 1.35, "card_hours": 0.13}, "ωB97M-V": {"core_hours": 4.9, "card_hours": 0.32}, "searches, and other runs": {"core_hours": 649.19, "card_hours": 0.32}}}